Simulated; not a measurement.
{"formula": "ScAgGaSn", "space_group": "Pmmm", "property": "Bader charges", "method": {"name": "r²SCAN, with Bader's analysis of the density", "program": "our DFT code", "known_error": "In our tests on over 100 crystals, our DFT code's and VASP's mean charges of an element differed by 0.01 e in the median, and by about 0.3 e at most, in perchlorates, where our DFT code's match a calculation with all the electrons."}, "notes": ["A Bader charge is not an oxidation state: in a salt it's usually smaller, and in an alloy it also counts how the atoms share the space.", "Our own script averages the atoms' charges, and gives any maximum of the density on a bond between two like atoms of a non-metal or metalloid to those atoms.", "Electrons between the atoms, as in an electride, count as an atom's unless the density has a maximum there.", "The values leave out spin–orbit coupling.", "The remaining notes are on the crystal's structure and ground state.", "r²SCAN puts grey tin, the reference for Sn, about 0.1 eV per atom too far below white tin, the metal (against the real difference in Mehl et al., arXiv:2010.07168). So a metal's formation energy can be about 0.1 eV too high for each Sn atom, as our fit to measured intermetallics also finds, with a wide scatter. That changes its energy above the hull only where elemental Sn is a competing phase."], "structure": {"cell": {"a": 4.164, "b": 4.32, "c": 4.32}, "sites": [["Sc", "1a", 0, 0, 0], ["Ag", "1g", 0, 0.5, 0.5], ["Ga", "1d", 0.5, 0, 0.5], ["Sn", "1f", 0.5, 0.5, 0]], "relaxed_in": "r²SCAN", "starting_structure": "a calculated one from the Alexandria database"}, "values": {"mean_charges_e": {"Sc": 1.45, "Ag": -0.55, "Ga": -0.41, "Sn": -0.5}, "mean_basin_volumes_Å3": {"Sc": 11.9, "Ag": 21.0, "Ga": 20.1, "Sn": 24.8}}, "ground_state": {"method": "r²SCAN", "program": "our DFT code", "energy_above_hull_meV_per_atom": 48, "magnetic_order": "none"}, "run_times": {"this_property": ["Our DFT code, r²SCAN single point with Bader charges (4 atoms, 2,662 k-points): 26 s on 4 vCPUs (AMD EPYC)."]}}